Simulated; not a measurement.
{"formula": "GaNb2F11", "space_group": "Ibam", "property": "band gap", "method": {"name": "HSE06, without phonons or spin–orbit coupling, but for the values that name the coupling", "program": "dft", "known_error": "We have no test on such crystals, and in our tests on other compounds of early transition metals HSE06 was usually wider than the measured gap, mostly an edge of absorption, by 0.4 to 1.0 eV."}, "notes": ["Coordinates of k are in the reciprocal axes of the conventional cell."], "structure": {"cell": {"a": 7.945, "b": 10.219, "c": 11.53}, "sites": [["Ga", "4a", 0, 0, 0.25], ["Nb", "8j", 0.1113, 0.3154, 0], ["F", "4d", 0.5, 0, 0], ["F", "8j", 0.1316, 0.7095, 0], ["F", "16k", 0.1008, 0.1823, 0.1142], ["F", "16k", 0.2358, 0.402, 0.1158]], "relaxed_in": "r²SCAN", "starting_structure": "a calculated one from the Alexandria database"}, "values": {"band_gap_eV": 3.75, "gap_type": "indirect", "valence_top_at": "zone-boundary point k = (0, 0, 1)", "conduction_bottom_at": "Γ", "least_direct_gap_eV": 3.79, "least_direct_gap_at": "zone-boundary point k = (0, 0, 1)", "band_gap_with_spin_orbit_eV": 3.74}, "ground_state": {"method": "r²SCAN", "program": "dft", "energy_above_hull_meV_per_atom": 69, "band_gap_eV": 3.07, "magnetic_order": "none"}, "notes_on_the_results": {"notes": ["The gap with spin–orbit coupling is HSE06's, less the 0.01 eV that the coupling takes from the gap in r²SCAN on this structure."]}, "run_times": {"this_property": ["HSE06 single point with band energies (28 atoms, 16 k-points, bands at 3 k-points): 28 s on 16 vCPUs (AMD EPYC).", "r²SCAN+SOC single point with band energies (28 atoms, 3×3×3 k-mesh, with a search for the band edges over many further k-points): 22 s on 16 vCPUs (AMD EPYC).", "Together these used 13 vCPU-minutes.", "Of these, the runs added for a study of the band edges with spin–orbit coupling (methods run: r²SCAN+SOC) used 5.9 vCPU-minutes.", "A calculation may also rest on runs that weren't added for it."]}}